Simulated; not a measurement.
{"formula": "Fe3Ni12Zn", "space_group": "P4/mmm", "property": "magnetic ground state among collinear orders", "method": {"name": "r²SCAN", "program": "dft", "known_error": "On metals of V to Ni other than oxides and halides in our tests, it told rightly whether a magnet has a net moment or is an antiferromagnet in 82 of 96, made strong magnets' net moments 14% too large on average, and gave moments to 13 of 22 that have no magnetic order. Its competing phases and elements may have used any of our builds. Put on one zero, their energies agreed within 0.13 meV per atom in nine of ten, but about one magnetic run in fifty ended in another state."}, "notes": ["The moments are spins alone, and a site's is that within a sphere whose radius is about 0.4 of its atom's shortest bond.", "A label such as Fe1 counts that element's sites, in the structure's order.", "Moments that are too large can reverse the polarisation's sign, as they do in iron.", "In our tests r²SCAN made most magnetic metals' net moments too large, a few by over half. A weak moment can be several times too large, and even a large one may not be real."], "caution": "Some of these results are doubtful; see the notes after them.", "values": {"magnetic_order": "ferromagnetic", "kind_of_order_is_decided_in_this_method": true, "net_moment_μB_per_formula_unit": 17.08, "magnetisation_T": 1.14, "site_moments_μB": {"Fe1": 3.17, "Fe2": 3.15, "Ni1": 0.81, "Ni2": 0.53, "Ni3": 0.77, "Ni4": 0.81, "Ni5": 0.67, "Zn": -0.05}, "spin_polarisation_at_fermi_level_percent": -40, "list_of_orders": [{"order": "parallel spins", "energy_meV_per_magnetic_atom": 0}, {"order": "spins opposed in none of the Fe1–Fe1 pairs at 3.52 Å, none of the Fe1–Fe2 pairs at 3.53 Å and all of the Fe2–Fe2 pairs at 6.98 Å", "energy_meV_per_magnetic_atom": 12.4}, {"order": "spins opposed in 1/4 of the Fe1–Fe1 pairs at 3.52 Å, none of the Fe1–Fe2 pairs at 3.53 Å and none of the Fe2–Fe2 pairs at 6.98 Å", "energy_meV_per_magnetic_atom": 56}, {"order": "spins opposed in all of the Fe1–Fe1 pairs at 3.52 Å, none of the Fe1–Fe2 pairs at 3.53 Å and none of the Fe2–Fe2 pairs at 6.98 Å", "energy_meV_per_magnetic_atom": 102}]}, "structure": {"cell": {"a": 3.52, "c": 14.038}, "sites": [["Fe", "1a", 0, 0, 0], ["Fe", "2g", 0, 0, 0.2513], ["Ni", "1c", 0.5, 0.5, 0], ["Ni", "1d", 0.5, 0.5, 0.5], ["Ni", "2h", 0.5, 0.5, 0.2485], ["Ni", "4i", 0, 0.5, 0.1246], ["Ni", "4i", 0, 0.5, 0.3725], ["Zn", "1b", 0, 0, 0.5]], "relaxed_in": "r²SCAN", "starting_structure": "a calculated one, made by putting other elements into a structure from the Materials Project or the Crystallography Open Database and relaxing it with the learned potential PET-OMat"}, "ground_state": {"method": "r²SCAN", "program": "dft", "energy_above_hull_meV_per_atom": 0}, "notes_on_the_results": {"notes": ["By their coarse meshes of k-points, the list's energies can be several meV off.", "The polarisation is averaged over about 0.1 eV, and is negative since it favours the minority spin.", "This is the lowest state found from 16 collinear starts. The list's distances and energies, per Fe or Ni atom, are from rougher runs with fewer k-points, on the structure relaxed from parallel spins. With the two compared states relaxed and with the full k-points, the best other state lies 11.4 meV per Fe or Ni atom higher. The list leaves out further states, from +59 up."]}}